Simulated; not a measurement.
{"formula": "Ag2RhF8", "space_group": "C2/m", "property": "relaxed structure and formation energy", "method": {"name": "r²SCAN", "program": "dft", "known_error": "On oxides and halides in our tests, it missed measured formation enthalpies by 0.07 eV per atom and volumes by 1% on average. Its competing phases and elements may have used any of our builds. Put on one zero, their energies agreed within 0.13 meV per atom in nine of ten, but about one magnetic run in fifty ended in another state."}, "notes": ["DFT took every step of the relaxation. No distortion of lower symmetry was looked for, except any that an order of spins or orbitals brings, so the crystal may be unstable against one.", "The hull is built from a list of measured and predicted phases of these elements, in the same method. Most of those were relaxed by a learned potential and then loosely by DFT, which in a few left the potential's cell as it was.", "In our tests the cohesive energies of 22 transition metals missed by 0.4 eV per atom on average, and a compound carries its elements' errors in proportion.", "A label such as F1 counts that element's sites, in the structure's order.", "The formation energy is relative to fcc Ag, fcc Rh and F₂ molecules.", "Our list of phases has no other structure of this formula, so none was compared.", "Its gap is called direct or indirect in the zone of the magnetic cell, which is twice as large as the crystal's primitive cell and folds its bands.", "The calculation leaves out spin–orbit coupling, which is strong on Rh, and can change or remove the moments, and with them the order and any gap.", "r²SCAN can choose the wrong magnetic order, or give one to a crystal that really has none."], "caution": "Some of these results are doubtful; see the notes after them.", "structure": {"cell": {"a": 9.084, "b": 7.367, "c": 4.537, "beta": 85.44}, "sites": [["Ag", "4i", 0.3629, 0, 0.2609], ["Rh", "2a", 0, 0, 0], ["F", "4i", 0.1331, 0, 0.311], ["F", "4i", 0.4067, 0, 0.7509], ["F", "8j", 0.1215, 0.1823, 0.8142]], "relaxed_in": "r²SCAN", "before_relaxation": {"source": "a calculated one from the Alexandria database", "space_group": "C2/m", "cell": {"a": 9.848, "b": 7.595, "c": 4.466, "beta": 91.77}, "sites": [["Ag", "4i", 0.374, 0, 0.2356], ["Rh", "2a", 0, 0, 0], ["F", "4i", 0.1528, 0, 0.2844], ["F", "4i", 0.3967, 0, 0.7375], ["F", "8j", 0.0929, 0.1801, 0.7852]]}}, "values": {"formation_energy_eV_per_atom": -1.472, "energy_above_hull_meV_per_atom": 43, "cohesive_energy_eV_per_atom": 3.13, "band_gap_eV": 0.12, "gap_is_direct": false, "least_direct_gap_eV": 0.15, "density_g_per_cm3": 5.16, "volume_Å3_per_atom": 13.76, "magnetic_order": "antiferromagnetic", "kind_of_order_is_decided_in_this_method": true, "net_moment_μB_per_formula_unit": 0.0, "dimensions_of_bonding": 3, "is_polar": false, "nearest_neighbours_Å": {"Rh–F": 1.89, "Ag–F": 2.08}, "neighbours": {"Ag": "6 F at 2.08 to 2.37 Å [AgF₆ octahedron, uneven bonds, angles 77 to 102°]", "Rh": "6 F (4 at 1.89 and 2 at 1.93 Å) [RhF₆ octahedron]", "F1": "1 Rh at 1.93 Å and 1 Ag at 2.08 Å (Rh–F–Ag 127°)", "F2": "3 Ag (1 at 2.09, 1 at 2.29 and 1 at 2.32 Å)", "F3": "1 Rh at 1.89 Å and 1 Ag at 2.37 Å (Rh–F–Ag 142°)"}, "shortest_distances_of_other_pairs_Å": {"Ag–Ag": 3.3, "Ag–Rh": 3.59}, "lowest_mixture_of_other_formulas": [{"formula": "AgRhF6", "space_group": "R-3", "share_of_atoms": 0.727, "formation_energy_eV_per_atom": -1.585, "structure_is_from": "Alexandria"}, {"formula": "AgF2", "space_group": "Pbca", "share_of_atoms": 0.273, "formation_energy_eV_per_atom": -1.328, "structure_is_from": "the Materials Project"}], "energy_above_that_mixture_meV_per_atom": 43}, "notes_on_the_results": {"notes": ["Through its 6 F, Ag shares edges with 2 Ag, and corners with 2 Ag (Ag–F–Ag 160°) and 3 Rh. Through its 6 F, Rh shares corners with 6 Ag.", "Started from a learned potential's guess instead, DFT relaxes the crystal into another form, which isn't clearly lower.", "Without a U, the gap in r²SCAN of a compound with moments on an open d shell can be several times too narrow."]}, "run_times": {"relaxation_and_ground_state": ["The learned potential PET-MAD, first guess at the structure, which DFT may not use (11 atoms): 21 s on 4 vCPUs (AMD EPYC).", "r²SCAN single point, 4 runs (11 atoms): from 10 s (192 k-points, light settings) to 14 s (72 k-points, spin-polarised) on 4 vCPUs (AMD EPYC), summing to 49 s.", "r²SCAN single point, 46 runs (spin-polarised): from 7 s (11 atoms, 224 k-points, light settings) to 50 s (22 atoms, 294 k-points) on 16 vCPUs (AMD EPYC), summing to 11 min.", "r²SCAN relaxation, 8 runs (spin-polarised): from 10 s (11 atoms, 90 k-points, 2 steps) to 45 s (22 atoms, 128 k-points, 11 steps) on 16 vCPUs (AMD EPYC), summing to 3.5 min.", "r²SCAN single point with band energies, 2 runs (22 atoms, 294 k-points, spin-polarised): 36 s (bands at 39 k-points) and 45 s (bands at 127 k-points) on 16 vCPUs (AMD EPYC).", "Together these used 4.4 vCPU-hours."]}}